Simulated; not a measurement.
{"formula": "C26H24Cl2CoN4O8", "space_group": "P-1", "property": "magnetic ordering temperature, exchange couplings and magnons", "method": {"name": "r²SCAN+rVV10 fit to collinear orders' energies, with a classical Monte Carlo", "program": "The DFT code and UppASD 6.0.2", "known_error": "On insulators in our tests, it came within a quarter of the measured ordering temperature for 8 of 17, and was mostly too high."}, "notes": ["These values belong to the calculated collinear order, which may well not be the real one, and another order would have others.", "The couplings are from the energies of collinear orders, with the relaxed crystal held. 12 runs were made, in cells of up to 130 atoms. The k-meshes have 8 to 12 points.", "The model leaves out anisotropy, which can hold a collinear order against a small gain.", "The Curie–Weiss temperature is much rougher than an ordering temperature, and can have the wrong sign where couplings compete.", "A coupling's neighbours are the number of such pairs that an atom of its first site has, on average.", "With the same couplings, quantum spins S would have mean-field and Curie–Weiss temperatures (S + 1)/S times as large as these classical ones.", "The remaining notes are on the crystal's structure and ground state.", "Without a U, the gap in r²SCAN+rVV10 of a compound with moments on an open d shell can be several times too narrow.", "r²SCAN+rVV10 can choose the wrong magnetic order, or give one to a crystal that really has none."], "caution": "Some of these results are doubtful; see the notes after them.", "structure": {"cell": {"a": 7.601, "b": 9.771, "c": 9.684, "alpha": 77.49, "beta": 85.01, "gamma": 71.04}, "sites": [["N", "2i", 0.0059, 0.783, 0.0859], ["N", "2i", 0.3407, 0.5604, 0.8535], ["H", "2i", 0.0108, 0.6087, 0.7462], ["H", "2i", 0.0442, 0.8159, 0.4886], ["H", "2i", 0.1492, 0.2657, 0.6509], ["H", "2i", 0.2331, 0.8946, 0.8318], ["H", "2i", 0.2509, 0.1755, 0.9981], ["H", "2i", 0.2595, 0.4673, 0.29], ["H", "2i", 0.2604, 0.7235, 0.1789], ["H", "2i", 0.2433, 0.6431, 0.7922], ["H", "2i", 0.3677, 0.8439, 0.9615], ["H", "2i", 0.4155, 0.0639, 0.2246], ["H", "2i", 0.4388, 0.5906, 0.8945], ["H", "2i", 0.3944, 0.8478, 0.6391], ["Co", "1a", 0, 0, 0], ["C", "2i", 0.0081, 0.4985, 0.7942], ["C", "2i", 0.0493, 0.0877, 0.2668], ["C", "2i", 0.0984, 0.1764, 0.4792], ["C", "2i", 0.1401, 0.2576, 0.9343], ["C", "2i", 0.1458, 0.6849, 0.165], ["C", "2i", 0.1439, 0.5434, 0.2267], ["C", "2i", 0.1536, 0.3971, 0.8767], ["C", "2i", 0.1725, 0.1211, 0.3578], ["C", "2i", 0.2048, 0.2234, 0.5566], ["C", "2i", 0.3209, 0.4298, 0.9121], ["C", "2i", 0.3562, 0.1102, 0.3165], ["C", "2i", 0.3846, 0.2175, 0.5096], ["C", "2i", 0.4629, 0.1599, 0.3913], ["O", "2i", 0.1229, 0.0024, 0.1817], ["O", "2i", 0.1235, 0.8476, 0.7229], ["O", "2i", 0.271, 0.9281, 0.9119], ["O", "2i", 0.4358, 0.336, 0.9969], ["Cl", "2i", 0.4851, 0.7153, 0.399]], "relaxed_in": "r²SCAN+rVV10", "starting_structure": "a measured one from the Crystallography Open Database"}, "values": {"curie_temperature_K": null, "mean_field_temperature_K": null, "curie_weiss_temperature_K": -0.087, "model_keeps_the_order": false, "magnon_bandwidth_meV": null, "mean_spins_with_what_they_induce_μB": {"Co": 3.0}, "chief_couplings": [{"pair": "Co–Co", "distance_Å": 7.6, "neighbours": 2, "J_meV": 0.0}, {"pair": "Co–Co", "distance_Å": 9.77, "neighbours": 2, "J_meV": -0.01}]}, "ground_state": {"method": "r²SCAN+rVV10", "program": "dft", "energy_above_hull_meV_per_atom": 211, "magnetic_order": "ferromagnetic", "kind_of_order_is_decided_in_this_method": false}, "notes_on_the_results": {"notes": ["They are fitted to E = −Σ J e·e over pairs of unit vectors, so a positive J favours parallel spins. There are 3 couplings, out to 9.8 Å, which take in those of longer bonds. Of the couplings, 1 is too small to tell from none, and taken as none. The fit misses the energies by 0.00 meV per spin, where those energies span 0.03 meV per spin.", "All of one atom's couplings add up to: Co −0.02 meV.", "Cooled in UppASD, the model ends in a spiral or canted state, 0.03 meV per spin below this order. In that state the Co–Co pairs at 9.77 Å that are parallel in this order have a mean cosine of −1.00.", "In a classical Monte Carlo (UppASD) the cooled state orders at 0.04 K, against 0.12 K in mean field. Since that state isn't the collinear order that was calculated, neither of its temperatures is given as a value. In one direction its order has next to no stiffness, since its layers or chains are hardly coupled or since couplings cancel, and a lone layer or chain of such spins never quite orders. So the Monte Carlo's figure is only an estimate: the temperature at which the order spreads across the finite sample that was simulated, or across one of its layers. Whether and where the real crystal orders would depend on its anisotropy and on quantum fluctuations, which are left out.", "The remaining notes are on the crystal's structure and ground state.", "Its volume ends 6% smaller than in the measured structure from which it began. The calculation leaves out thermal and zero-point expansion.", "The magnetic order is undecided, since the lowest states are too close to rank with confidence. The spins lie 7.6 Å or more apart and hardly couple, so they would be paramagnetic at all but the lowest temperatures.", "With one of its ions in another spin state, the crystal lies about as low, and the real one may be in that state."]}, "run_times": {"this_property": ["r²SCAN+rVV10 single point, 12 runs (130 atoms, spin-polarised): from 24 s (9 k-points) to 72 s (8 k-points) on 16 vCPUs, summing to 10 min.", "UppASD, classical Heisenberg Monte Carlo temperature scan with the model's ground state (1 spin and 2 couplings per cell, supercells of some thousands of spins): 51 s on 16 vCPUs (AMD EPYC).", "Together these used 2.9 vCPU-hours."]}}